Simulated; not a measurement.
{"formula": "BaCoRuP2", "space_group": "I-4m2", "property": "optical response and colour of a metal", "method": {"name": "r²SCAN", "program": "dft", "known_error": "In our tests on 21 metals, its reflectance near 633 nm missed the measured one by 4 percentage points in the median, but by 19 to 28 in copper, TiN and AuAl₂, and in an earlier test by 38 in VN."}, "notes": ["The spectrum is that of independent particles, without local fields or spin–orbit coupling. The free electrons' damping isn't calculated, but taken as 0.1 eV. The transitions between bands are smeared by 0.1 eV, and their lifetimes, which would smooth peaks and dips, are left out.", "A reflectance is a flat surface's at normal incidence, and the colour is that of its mirror reflection in daylight. They and ε are means over polarisations. The film is free-standing and has that mean ε, and the sunlight is AM1.5G. The sphere is far smaller than the wavelength, and a value for a range is a mean over photon energy.", "The lowest plasmon is taken as the first energy at which ε₁ rises through zero with an ε₂ under 2, or under 5 if that zero is sharp. The strongest peak of energy loss can lie far higher. Over 8 eV ε₁ often grazes zero, so the plasmon can be many eV wide, and another zero could have counted. Its energy hasn't been tested against measurement.", "The remaining notes are on the crystal's structure and ground state.", "r²SCAN puts the magnetic metals Cr, Fe and Co too low in energy beside many of their compounds, so one that has been made can seem unstable, most of all where that element is among its competing phases."], "structure": {"cell": {"a": 3.857, "c": 12.657}, "sites": [["Ba", "2a", 0, 0, 0], ["Co", "2c", 0, 0.5, 0.25], ["Ru", "2d", 0, 0.5, 0.75], ["P", "4e", 0, 0, 0.3436]], "relaxed_in": "r²SCAN", "starting_structure": "a calculated one, made by putting other elements into a structure from the Materials Project or the Crystallography Open Database and relaxing it with the learned potential PET-OMat"}, "values": {"unscreened_plasma_energy_of_free_electrons_eV": 3.38, "least_unscreened_plasma_energy_over_polarisations_eV": 2.17, "polarisation_of_plasmon_and_onset": "across c", "lowest_plasmon_eV": 13.27, "interband_onset_eV": null, "reflectance_percent": {"450 nm": 37, "550 nm": 41, "633 nm": 44, "650 nm": 46}, "permittivity_at_633_nm": {"ε1": 1.9, "ε2": 14}, "interband_ε2": {"0.5 eV": 20, "0.75 eV": 9.5, "1 eV": 15, "1.25 eV": 18, "1.5 eV": 21, "2 eV": 13, "3 eV": 9.3, "5 eV": 6.2}, "colour_CIELAB": {"L*": 70, "a*": 0, "b*": 5, "C*": 5}, "sunlight_absorbed_by_an_opaque_piece_percent": 54, "daylight_through_a_10_nm_film_percent": 35, "width_of_hyperbolic_range_eV": 0.0, "absorption_of_a_small_sphere_in_water_um2_per_um3": {"400 to 700 nm": 18, "700 to 1350 nm": 5.8}, "mean_interband_ε2_from_800_to_2500_nm": 16}, "ground_state": {"method": "r²SCAN", "program": "dft", "energy_above_hull_meV_per_atom": 6, "magnetic_order": "none"}, "notes_on_the_results": {"notes": ["The free electrons' plasma energy is 3.38 eV (3.8 across c and 2.2 along c). The plasmon is given for light polarised across c, where the crystal conducts best. That polarisation's ε₁ first rises through zero at 0.77 eV, but with an ε₂ of 12 that is too damped to count as a plasmon. The lowest zero that is sharp, or has little loss, is the plasmon at 13.27 eV.", "Up to 8 eV, the mean ε₂ of the transitions between bands has local peaks of 20 at 0.5 eV, 21 at 1.5 eV and 8.3 at 4.2 eV. For light polarised across c, the ε₂ of the transitions between bands is already over 1 at 0.3 eV, the lowest energy that is looked at, so no onset is given. A clear window, in which it stays under 1 just above the plasmon, is looked for only where the plasmon lies under 5 eV.", "At 633 nm, by axis, ε is 3.1 + 17i across c and −0.45 + 6.5i along c. Depending on the polarisation, it reflects 48% across c and 37% along c, a contrast of 12 points by the unrounded values.", "The absorption of a small sphere of it in water has no strong, clear peak between 0.5 and 5 eV, but rises to 58 μm² per μm³ by 5 eV. The sphere's plasmon needs ε₁ near −3.5 and a small ε₂.", "From 6.36 eV to 8 eV, the highest that is looked at, ε₁ is negative for one polarisation and positive for another, and that is the widest of several such stretches. But to count as hyperbolic it has to be larger in size than ε₂ in both, and no such range is 0.05 eV wide. Within that stretch it comes nearest at 7.40 eV, where ε is 1.2 + 3.8i across c and −1.2 + 5.8i along c."]}, "run_times": {"this_property": ["r²SCAN single point with independent-particle optics (5 atoms, 800 k-points, 400-point k-mesh for the optics, 71 bands, k·p interpolation between the k-points): 55 s on 4 vCPUs (AMD EPYC)."]}}